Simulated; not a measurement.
{"formula": "ScAl2Sn", "space_group": "I4/mmm", "property": "plasma frequency and Fermi velocity", "method": {"name": "r²SCAN", "program": "The DFT code and BoltzTraP2 26.3.1", "known_error": "In our tests on 28 metals, its plasma frequencies missed the measured ones by 13% in the median and were mostly too high, most of all in the magnets Fe and FeSn, at 1.7 and 2.6 times the measured."}, "notes": ["BoltzTraP2 interpolated the bands from 264 irreducible k-points. The sums over the Fermi surface are at 300 K, without spin–orbit coupling. The plasma frequency is Drude's, unscreened. All electrons are taken to have one mean free path λ, which isn't calculated. Correlations that make electrons heavier are left out.", "The remaining notes are on the crystal's structure and ground state.", "r²SCAN puts grey tin, the reference for Sn, about 0.1 eV per atom too far below white tin, the metal (against the real difference in Mehl et al., arXiv:2010.07168). So a metal's formation energy can be about 0.1 eV too high for each Sn atom, as our fit to measured intermetallics also finds, with a wide scatter. That changes its energy above the hull only where elemental Sn is a competing phase."], "values": {"plasma_frequency_eV": 5.28, "rms_fermi_velocity_1e5_m_per_s": 8.19, "resistivity_times_mean_free_path_1e-16_ohm_m2": 15.0, "lowest_plasma_frequency_eV": 5.26, "highest_plasma_frequency_eV": 5.29, "resistivity_times_mean_free_path_along_best_axis_1e-16_ohm_m2": 14.7, "resistivity_times_mean_free_path_along_worst_axis_1e-16_ohm_m2": 15.2}, "structure": {"cell": {"a": 4.066, "c": 9.35}, "sites": [["Sc", "2a", 0, 0, 0], ["Al", "4d", 0, 0.5, 0.25], ["Sn", "2b", 0, 0, 0.5]], "relaxed_in": "r²SCAN", "starting_structure": "a calculated one from the Alexandria database"}, "ground_state": {"method": "r²SCAN", "program": "dft", "energy_above_hull_meV_per_atom": 96, "magnetic_order": "none"}, "notes_on_the_results": {"notes": ["The plasma frequency is 5.29 eV in the ab plane and 5.26 along c, with a root mean square of 5.28. On their own k-mesh, these sums have 0.31 states per eV and atom at the Fermi level.", "The resistivity times λ is 15.2 × 10⁻¹⁶ Ω m² in the ab plane and 14.7 along c, with a harmonic mean of 15.0."]}, "run_times": {"this_property": ["r²SCAN single point with band energies, 3 runs (4 atoms, 600 k-points): from 7 s (bands at 100 k-points) to 13 s (bands at 320 k-points) on 4 vCPUs (Intel Xeon), summing to 29 s.", "BoltzTraP2, band interpolation and Boltzmann transport, 2 runs (4 atoms, 4 bands): 9 s (100 irreducible k-points) and 11 s (264 irreducible k-points) on 4 vCPUs (AMD EPYC).", "Together these used 3.3 vCPU-minutes."]}}